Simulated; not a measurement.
{"property": "XPS core-level shifts at a defect", "host": "rutile TiO₂", "formula": "TiO2", "space_group": "P4_2/mnm", "defect": "Zn on a site of Ti", "symbol": "Zn_Ti(0)", "charge": 0, "series": ["Core-level shifts of Zn in rutile TiO₂", "Core-level shifts of the host's atoms around a guest on a site of Ti in rutile TiO₂"], "method": "Every value is calculated by DFT, and not measured, in the plane-wave PAW program VASP 6.6.1. The cell has 144 sites, on a lattice from r²SCAN in our DFT code, with one mean-value k-point, a cutoff of 410 eV, a finer grid for the density than usual and the PAW files O, Ti_sv and Zn. The start is the lowest state of this charge in an earlier search of many sites, shapes and spins, in r²SCAN and HSE06. Its relaxation is in the meta-GGA r²SCAN, as a closed shell. That state's bonds, charges and core levels are used to choose at most three atoms, within 5.5 Å of the defect. On that structure, r²SCAN, the screened hybrid HSE06 and the GGA PBEsol give each one's binding energy as the difference of two total energies (ΔSCF), without and with a whole core hole. Its electron leaves the cell, the valence electrons relax, and the atoms and the other core electrons are held. The hole has no spin, and there is no spin–orbit coupling. Such an energy holds a constant of the PAW file, so only its shift is given, from a reference in the same supercell. Our own code aligns each cell with the perfect one by its far atoms' core levels, and takes out the potential of a charged defect's images, as Kumagai and Oba's point charges (Phys. Rev. B 89, 195205) in the crystal's calculated static permittivity. Bader charges are from critic2, with the smooth valence density summed in the whole density's basins, so they can differ from all-electron ones. The warm-ups start from neutral atoms' density, which in a charged cell draws a harmless warning from VASP's mixer (BRMIX).", "definitions": "A positive shift is to a higher binding energy. It's that between two peaks of one sample, with one Fermi level, in the limit of few defects. A defect that moves the Fermi level also moves all the peaks together, which isn't counted. A charged defect's own potential is counted, with no screening by free carriers or by a nearby defect of the other sign. The initial-state part is from the Kohn–Sham core level in the ground state, and the screening part is the rest, which is negative where the electrons screen the hole better than at the reference. The final state is the one that an SCF with a closed shell reached, and there are no satellites, widths or intensities. Few atoms lie beside a dilute defect, so a shift doesn't show that its peak could be seen. A small v is a vacancy.", "lab_check": "This method missed its lab check, whose mark was a mean miss of 25%. On 36 shifts of a host's atom with one or two known bonds changed, r²SCAN's mean miss was 0.63 eV, or 56% of the measured shifts' mean size (59% in HSE06 and 52% in PBEsol). Of the 34 that were measured at 0.3 eV or more, it gave 33 the right sign and 1 almost no shift, but it gave the smaller shift of Si–H in silicon the wrong sign. All are lines of O, C, Si, Ge or As, so no metal's line was checked, and none was measured at a lone defect in a bulk crystal. They are of the same bond at a surface, at an interface or in a film, where its strain, screening and charge differ. Our shift was too large in 13 of the 14 where our defect was charged (mostly O–H), and too small in 15 of the 22 where it was neutral. On 6 shifts between two forms of a guest, mostly in heavily doped or implanted samples, r²SCAN's mean miss was 2.55 eV (89%), with every sign right. Most of that miss is from two shifts in SiO₂ between forms of opposite charge, which it made about 2.5 times too large.", "known_error": "In our tests in r²SCAN, a cell about twice as large moved 35 shifts at 16 charged defects by a mean 0.02 eV (1.5% of their mean size) and at most 0.08, and 12 shifts at 6 neutral ones by a mean 0.04 eV (6%) and at most 0.15, at a deep defect in silicon. A cutoff of 600 eV with harder PAW files for the light elements moved 20 shifts by a mean 0.01 eV (0.7%). Like atoms' core levels in the perfect cells differ by up to 0.04 eV, and mostly by under 0.01, so a shift of under 0.1 eV means little. Searching 47 defects again, with three times the random moves, found a state that was over 0.1 eV lower at 5 of their 154 stable charges (3%), all in oxides.", "lines": [{"line": "Zn 2p", "atom": "Zn1", "which": "the defect's own Zn", "neighbours_in_r²SCAN": "5 O at 1.97 to 2.04 Å", "Bader_charge_in_r²SCAN_e": 1.42, "against": "the line of Zn_Ti(-2) in the same crystal", "shift_eV": {"r²SCAN": 0.35, "HSE06": 0.38, "PBEsol": 0.33}, "agreement_between_methods": "The three methods agree on the sign. They span 0.05 eV, or 14% of their mean size.", "parts_in_r²SCAN_eV": {"initial_state": 0.49, "screening": -0.14}, "alignment_and_images_included_in_r²SCAN_eV": -0.02, "reference_sites_in_r²SCAN": [{"neighbours": "6 O at 2.03 to 2.07 Å", "Bader_charge_e": 1.45}]}, {"line": "O 1s", "atom": "O8", "which": "the O whose bonds the defect changes most, or one of several such, which is on or near a site of its own, 2.9 Å from the nearest part of the defect", "neighbours_in_r²SCAN": "1 O at 1.48 Å and 2 Ti at 1.98 to 2.13 Å", "Bader_charge_in_r²SCAN_e": -0.63, "against": "the line of O in the perfect crystal", "shift_eV": {"r²SCAN": 2.3, "HSE06": 2.43, "PBEsol": 2.19}, "agreement_between_methods": "The three methods agree on the sign. They span 0.24 eV, or 10% of their mean size.", "parts_in_r²SCAN_eV": {"initial_state": 1.97, "screening": 0.33}, "alignment_and_images_included_in_r²SCAN_eV": -0.06, "reference_sites_in_r²SCAN": [{"neighbours": "3 Ti at 1.95 to 1.98 Å", "Bader_charge_e": -1.17}]}, {"line": "O 1s", "atom": "O20", "which": "of the O at and around the defect, the one with the largest initial-state shift, which is on or near a site of its own, 4.3 Å from the nearest part of the defect", "neighbours_in_r²SCAN": "1 O at 1.48 Å and 3 Ti at 2.08 to 2.22 Å", "Bader_charge_in_r²SCAN_e": -0.69, "against": "the line of O in the perfect crystal", "note": "With the hole the lowest empty level lies only 0.18 eV in PBEsol above the highest filled one, at this k-point. So some charge may have fallen towards that hole, or another final state may lie close by, and this shift is less sure.", "shift_eV": {"r²SCAN": 2.61, "HSE06": 2.73, "PBEsol": 2.5}, "agreement_between_methods": "The three methods agree on the sign. They span 0.23 eV, or 9% of their mean size.", "parts_in_r²SCAN_eV": {"initial_state": 2.29, "screening": 0.32}, "alignment_and_images_included_in_r²SCAN_eV": -0.06, "reference_sites_in_r²SCAN": [{"neighbours": "3 Ti at 1.95 to 1.98 Å", "Bader_charge_e": -1.17}]}], "structure_in_r²SCAN": {"shape": "One Zn lies on a 6-fold site of Ti, with 5 O at 1.97 to 2.04 Å. Of the host's other atoms, these have drawn together: O–O from 2.78 to 1.48 Å.", "largest_force_eV_per_Å": 0.03, "triplet_above_the_closed_shell_at_this_structure_and_k_point_eV": 2.41, "nearest_and_most_shifted_atoms": {"columns": "atom, x, y and z (Å from the defect's middle), Bader charge (e), and initial-state shift (eV; O 1s, Ti 2p and Zn 2p) from its own site in the perfect crystal, or for one of the defect's own atoms from its reference", "rows": ["Zn1 0.000 0.000 0.000 +1.42 +0.49", "O2 0.763 -0.750 1.653 -1.17 +0.05", "O3 0.896 -0.852 -1.550 -1.15 -0.15", "O4 -1.513 -1.319 0.091 -1.14 -0.03", "O5 1.308 1.545 0.082 -1.14 -0.01", "O6 -0.994 1.014 -1.470 -1.15 -0.12", "Ti7 -0.033 0.100 -2.867 +2.35 -0.17", "O8 -1.710 0.959 2.143 -0.63 +1.97", "Ti9 -0.075 0.044 3.148 +2.33 -0.15", "O10 1.310 -3.053 0.079 -1.18 +0.00", "O11 3.093 -1.260 0.095 -1.18 +0.09", "Ti12 2.112 -2.119 1.556 +2.34 +0.03", "Ti13 2.260 -2.116 -1.405 +2.34 -0.13", "O14 -1.484 -1.281 -2.876 -1.18 -0.08", "Ti15 -2.371 -2.161 -1.365 +2.34 -0.11", "Ti16 2.197 2.389 -1.368 +2.34 -0.11", "Ti17 -2.307 2.300 -1.440 +2.33 -0.20", "O18 -1.406 3.282 0.057 -1.17 +0.25", "Ti19 -2.401 2.683 1.462 +2.29 -0.39", "O20 -2.921 1.295 2.920 -0.69 +2.29", "O21 0.792 -0.799 4.544 -1.15 +0.19"]}, "references": {"Zn_Ti(-2)": "One Zn lies on a 6-fold site of Ti, with 6 O at 2.03 to 2.07 Å."}, "primitive_cell_Å": ["0.0000 0.0000 2.9532", "4.5962 0.0000 0.0000", "0.0000 4.5962 0.0000"], "supercell_matrix": [[3, 0, 2], [-3, 2, 0], [-3, 0, 2]], "nearest_image_Å": 12.8}, "run_times": ["r²SCAN relaxation in VASP, with core levels and a triplet's single point, 2 runs (144 atoms): 1,404 to 1,671 s each on 16 vCPUs (AMD EPYC).", "r²SCAN relaxation of the perfect cell in VASP, with core levels (144 atoms): 301 s on 16 vCPUs (AMD EPYC).", "r²SCAN single point in VASP, and its Bader charges in critic2, 3 runs (144 atoms): 515 s each on 16 vCPUs (AMD EPYC, Intel Xeon).", "r²SCAN single points without a core hole and with each, in VASP, from a semilocal warm-up, 3 runs (144 atoms): 491 to 1,652 s each on 16 vCPUs (AMD EPYC, Intel Xeon).", "HSE06 single point without a core hole, in VASP, from a semilocal warm-up, 3 runs (144 atoms): 1,464 to 2,554 s each on 16 vCPUs (AMD EPYC, Intel Xeon).", "HSE06 single point with a core hole, in VASP, from a semilocal warm-up, 5 runs (144 atoms): 1,479 to 2,806 s each on 16 vCPUs (AMD EPYC).", "PBEsol single points without a core hole and with each, in VASP, from a semilocal warm-up, 3 runs (144 atoms): 214 to 821 s each on 16 vCPUs (AMD EPYC).", "PBEsol single point without a core hole, in VASP, from a semilocal warm-up (144 atoms): 177 s on 16 vCPUs (Intel Xeon)."]}